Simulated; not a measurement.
{"formula": "C2H8Br2N4S2Se", "space_group": "P2_1/c", "property": "relaxed structure and formation energy", "method": {"name": "r²SCAN+rVV10", "program": "dft", "known_error": "On molecular and organic crystals with hydrogen in our tests, none with a Hubbard U, it put 14 formation energies 0.1 eV per atom below their measured enthalpies, and made volumes 5% too small, on average. Its competing phases and elements may have used any of our builds. Put on one zero, their energies agreed within 0.13 meV per atom in nine of ten, but about one magnetic run in fifty ended in another state."}, "notes": ["The hull is built from a list of measured and predicted phases of these elements, in the same method. Most of those were relaxed by a learned potential and then loosely by DFT, which in a few left the potential's cell as it was.", "The formation energy leaves out zero-point energy, which matters with so much hydrogen, and in our tests those of compounds rich in N–H bonds lay 0.06 to 0.19 eV per atom below their measured enthalpies.", "The cohesive energy is relative to free atoms, and not to free molecules.", "An organic compound can lie far above the hull and still keep, since its bonds change only over high barriers.", "The groups are judged by their atoms' distances, and leave out bonds to metals.", "A label such as C1 counts that element's sites, in the structure's order.", "In a crystal of molecules, the gap in r²SCAN+rVV10 was typically 35 to 45% narrower than by G₀W₀ in our tests."], "values": {"formation_energy_eV_per_atom": -0.295, "energy_above_hull_meV_per_atom": 89, "cohesive_energy_eV_per_atom": 3.72, "band_gap_eV": 3.0, "gap_is_direct": false, "least_direct_gap_eV": 3.05, "density_g_per_cm3": 2.52, "volume_Å3_per_atom": 13.55, "magnetic_order": "none", "covalent_groups_of_non_metals_per_formula_unit": {"C2H8N4S2Se": 1}, "dimensions_of_bonding": 0, "is_polar": false, "nearest_neighbours_Å": {"H–N": 1.01, "C–N": 1.31, "C–S": 1.76, "Se–S": 2.24, "H–Br": 2.36}, "neighbours": {"C1 and C2": "2 N at 1.31 to 1.32 Å (122 to 123° apart) and 1 S at 1.76 Å", "H1, H6 and H8": "1 N at 1.01 to 1.02 Å, facing 1 Br at 2.56 to 2.60 Å (N–H···Br 132 to 146°)", "H2, H3, H4, H5 and H7": "1 N at 1.02 Å, facing 1 Br at 2.36 to 2.45 Å (N–H···Br 148 to 173°)", "N1, N2, N3 and N4": "2 H at 1.01 to 1.02 Å (116 to 119° apart) and 1 C at 1.31 to 1.32 Å", "Se": "2 S at 2.24 Å (100° apart)", "S1 and S2": "1 C at 1.76 Å and 1 Se at 2.24 Å (C–S–Se 105°)", "Br1": "2 H at 2.39 and 2.40 Å (105° apart)", "Br2": "1 H at 2.36 Å"}, "lowest_mixture_of_other_formulas": [{"formula": "NH4Br", "space_group": "P-43m", "share_of_atoms": 0.632, "formation_energy_eV_per_atom": -0.6, "structure_is_from": "the Materials Project"}, {"formula": "N2", "space_group": "P4_2/mnm", "share_of_atoms": 0.105, "formation_energy_eV_per_atom": -0.047, "structure_is_from": "the Materials Project"}, {"formula": "C", "share_of_atoms": 0.105}, {"formula": "S", "share_of_atoms": 0.105}, {"formula": "Se", "share_of_atoms": 0.053}], "energy_above_that_mixture_meV_per_atom": 89}, "measured": ["Measured at an unlisted temperature: a = 8.071 Å, b = 16.868 Å, c = 8.777 Å and β = 117.74° (Acta Chemica Scandinavica A 37, 235, 1983; COD 1535283). The relaxed volume is 2.6% smaller. In the measured cell, the relaxed fractional coordinates put every atom but H within 0.15 Å of its measured place, and every H within 0.31 Å. A measured place of H is often rough, above all where it was found with X-rays, which hardly see H and put it too near the atom that it is bonded to.", "Measured: volume 13.92 Å³/atom (diffraction)."], "structure": {"cell": {"a": 7.83, "b": 16.944, "c": 8.744, "beta": 117.43}, "sites": [["C", "4e", 0.1806, 0.2111, 0.0365], ["C", "4e", 0.2479, 0.5299, 0.2251], ["H", "4e", 0.0454, 0.1049, 0.9883], ["H", "4e", 0.0848, 0.681, 0.652], ["H", "4e", 0.2193, 0.6389, 0.3147], ["H", "4e", 0.2237, 0.6104, 0.0416], ["H", "4e", 0.2462, 0.5591, 0.4492], ["H", "4e", 0.2578, 0.5137, -0.0012], ["H", "4e", 0.3485, 0.1308, 0.2106], ["H", "4e", 0.45, 0.2252, 0.2356], ["N", "4e", 0.0332, 0.1632, 0.9568], ["N", "4e", 0.23, 0.5793, 0.3333], ["N", "4e", 0.2333, 0.5521, 0.0758], ["N", "4e", 0.3413, 0.1872, 0.1667], ["Se", "4e", 0.411, 0.1262, 0.637], ["S", "4e", 0.1506, 0.193, 0.4515], ["S", "4e", 0.2906, 0.0686, 0.7967], ["Br", "4e", 0.2503, 0.5032, 0.7034], ["Br", "4e", 0.2954, 0.7287, 0.941]], "relaxed_in": "r²SCAN+rVV10", "before_relaxation": {"source": "a measured one from the Crystallography Open Database", "space_group": "P2_1/c", "cell": {"a": 8.071, "b": 16.868, "c": 8.777, "beta": 117.74}, "sites": [["C", "4e", 0.1761, 0.2126, 0.0232], ["C", "4e", 0.2542, 0.5288, 0.2194], ["H", "4e", 0.0385, 0.1183, 0.9789], ["H", "4e", 0.0684, 0.6834, 0.646], ["H", "4e", 0.2177, 0.6267, 0.3052], ["H", "4e", 0.2219, 0.6016, 0.0424], ["H", "4e", 0.2494, 0.5585, 0.4268], ["H", "4e", 0.2608, 0.5185, 0.0046], ["H", "4e", 0.3378, 0.1398, 0.1866], ["H", "4e", 0.4283, 0.2193, 0.1985], ["N", "4e", 0.0324, 0.1668, 0.9428], ["N", "4e", 0.2383, 0.5765, 0.3296], ["N", "4e", 0.243, 0.5518, 0.0712], ["N", "4e", 0.3314, 0.1882, 0.15], ["Se", "4e", 0.4037, 0.1269, 0.6255], ["S", "4e", 0.1501, 0.1899, 0.4401], ["S", "4e", 0.294, 0.0714, 0.7859], ["Br", "4e", 0.2502, 0.5018, 0.6969], ["Br", "4e", 0.2982, 0.7339, 0.9548]]}}, "notes_on_the_results": {"notes": ["DFT reaches this structure both by itself and after a learned potential has taken the relaxation's first steps. No distortion of lower symmetry was looked for, except any that an order of spins or orbitals brings, so the crystal may be unstable against one.", "The strongest bonds, judged by their lengths, form separate C₂H₈N₄SeS₂ groups and single Br atoms, and the shortest contact between those is H–Br at 2.36 Å. Between atoms other than H it is Se–Br at 3.15 Å.", "The formation energy is relative to graphite, H₂ molecules, N₂ molecules, trigonal Se, orthorhombic S₈ and solid Br₂.", "Another structure of this formula, one from the Materials Project in space group P2_1/c too, made of separate Br and C₂H₈N₄SeS₂ groups whose atoms are bonded differently, lies 60 meV per atom above the crystal.", "No moments survive from a start with parallel spins.", "The band gap is indirect, from a point near k = (0.1, 0, 0.33) to Γ. The least direct gap lies at a point near k = (0, 0, 0.33). Here k is in the reciprocal axes of the conventional cell."]}, "run_times": {"relaxation_and_ground_state": ["The learned potential PET-MAD, first guess at the structure, which DFT may not use (76 atoms): 45 s on 4 vCPUs (AMD EPYC).", "r²SCAN+rVV10 single point, 2 runs (76 atoms, spin-polarised): 17 s (10 k-points) and 18 s (8 k-points) on 16 vCPUs.", "r²SCAN+rVV10 relaxation, 4 runs (76 atoms): from 16 s (8 k-points, 3 steps) to 39 s (8 k-points, 10 steps) on 16 vCPUs (Intel Xeon), summing to 2.0 min.", "r²SCAN+rVV10 single point with band energies, 3 runs (76 atoms, 12 k-points): from 24 s (bands at 10 k-points) to 50 s (bands at 42 k-points) on 16 vCPUs (Intel Xeon), summing to 1.9 min.", "Together these used 76 vCPU-minutes."]}}